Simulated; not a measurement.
{"formula": "Zn3FeCr8S16", "space_group": "R3m", "property": "magnetic ordering temperature, exchange couplings and magnons", "method": {"name": "r²SCAN fit to collinear orders' energies, with a classical Monte Carlo", "program": "The DFT code and UppASD 6.0.2", "known_error": "On insulators in our tests, it came within a quarter of the measured ordering temperature for 8 of 17, and was mostly too high."}, "notes": ["These values belong to the calculated collinear order, which may well not be the real one, and another order would have others.", "The couplings are from the energies of collinear orders, with the relaxed crystal held. 21 runs were made, in cells of up to 56 atoms. The k-meshes have 16 to 32 points. The order's distortion, which is averaged out of the structure, is left out of these runs too. It lowers the calculated order, so the model can understate that order's stability and its ordering temperature.", "The model leaves out anisotropy, which can hold a collinear order against a small gain.", "The Curie–Weiss temperature is much rougher than an ordering temperature, and can have the wrong sign where couplings compete.", "A coupling's neighbours are the number of such pairs that an atom of its first site has, on average.", "For Cr, Mn, Fe and Ni, r²SCAN's couplings are about 1.2 to 2.2 times too strong (judging by Alaei et al., arXiv:2504.15764). Classical spins order too low, which partly hides that in the temperature.", "An element's sites are numbered as they come in the structure.", "The remaining notes are on the crystal's structure and ground state.", "r²SCAN's large moments can open a gap in a chalcogenide or pnictide of Fe, Co or Ni that is really a metal, as FeSe is, though a real gap may also be over twice as wide.", "r²SCAN can choose the wrong magnetic order, or give one to a crystal that really has none."], "caution": "Some of these results are doubtful; see the notes after them.", "structure": {"cell": {"a": 7.061, "c": 34.628}, "sites": [["Zn", "3a", 0, 0, 0], ["Zn", "3a", 0, 0, 0.1253], ["Zn", "3a", 0, 0, 0.5002], ["Fe", "3a", 0, 0, 0.6249], ["Cr", "3a", 0, 0, 0.3125], ["Cr", "3a", 0, 0, 0.8125], ["Cr", "9b", 0.167, 0.833, 0.3959], ["Cr", "9b", 0.167, 0.833, 0.8961], ["S", "3a", 0, 0, 0.1924], ["S", "3a", 0, 0, 0.4331], ["S", "3a", 0, 0, 0.6915], ["S", "3a", 0, 0, 0.9328], ["S", "9b", 0.1544, 0.8456, 0.7693], ["S", "9b", 0.1547, 0.8453, 0.2695], ["S", "9b", 0.1791, 0.8209, 0.0224], ["S", "9b", 0.1796, 0.8204, 0.5226]], "relaxed_in": "r²SCAN", "starting_structure": "a calculated one from the Materials Project"}, "values": {"curie_temperature_K": null, "mean_field_temperature_K": null, "curie_weiss_temperature_K": -15, "model_keeps_the_order": false, "magnon_bandwidth_meV": null, "mean_spins_with_what_they_induce_μB": {"Fe": 4.0, "Cr1": 3.0, "Cr2": 3.0, "Cr3": 3.0, "Cr4": 3.0}, "chief_couplings": [{"pair": "Cr3–Cr3", "distance_Å": 3.53, "neighbours": 2, "spins": "67% opposed", "J_meV": 10.6}, {"pair": "Cr3–Cr3", "distance_Å": 3.53, "neighbours": 2, "spins": "67% opposed", "J_meV": 9.4}, {"pair": "Cr3–Cr3", "distance_Å": 6.11, "neighbours": 4, "spins": "67% opposed", "J_meV": -7.3}, {"pair": "Cr4–Cr4", "distance_Å": 3.53, "neighbours": 2, "spins": "parallel", "J_meV": 17.4}, {"pair": "Cr4–Cr4", "distance_Å": 3.53, "neighbours": 2, "spins": "parallel", "J_meV": 10.1}, {"pair": "Cr4–Cr4", "distance_Å": 6.11, "neighbours": 4, "spins": "parallel", "J_meV": -7.9}, {"pair": "Cr1–Cr3", "distance_Å": 3.54, "neighbours": 3, "spins": "33% opposed", "J_meV": 12.5}, {"pair": "Cr1–Cr3", "distance_Å": 6.11, "neighbours": 6, "spins": "33% opposed", "J_meV": -2.8}, {"pair": "Cr2–Cr4", "distance_Å": 3.54, "neighbours": 3, "spins": "parallel", "J_meV": 7.8}, {"pair": "Fe–Cr4", "distance_Å": 4.13, "neighbours": 6, "spins": "opposed", "J_meV": -8.1}, {"pair": "Fe–Cr1", "distance_Å": 4.14, "neighbours": 3, "spins": "opposed", "J_meV": -10.1}, {"pair": "Fe–Cr3", "distance_Å": 4.15, "neighbours": 3, "spins": "67% opposed", "J_meV": -2.4}, {"pair": "Cr3–Cr4", "distance_Å": 6.11, "neighbours": 2, "spins": "33% opposed", "J_meV": -2.2}, {"pair": "Cr1–Cr4", "distance_Å": 6.12, "neighbours": 6, "spins": "parallel", "J_meV": 2.2}]}, "ground_state": {"method": "r²SCAN", "program": "dft", "energy_above_hull_meV_per_atom": 0, "magnetic_order": "ferrimagnetic"}, "notes_on_the_results": {"notes": ["They are fitted to E = −Σ J e·e over pairs of unit vectors, so a positive J favours parallel spins. There are 16 couplings, out to 6.1 Å, which take in those of longer bonds. Of the couplings, 2 are too small to tell from none, and taken as none. The fit has no separate term for 3 bonds within that reach, the shortest at 6.12 Å, so their couplings are either missing or taken in by others. The fit misses the energies by 1.2 meV per spin, where those energies span 21 meV per spin. So large a misfit could hide weak couplings that matter, so the results are rough.", "All of one atom's couplings add up to: Fe +81.3, Cr1 +50.7, Cr2 +23.5, Cr3 −2.02, Cr4 +50.5 meV. In such a sum each counts as positive where it favours this order. In the model, parallel spins lie 16 meV per spin above this order, with the structure held.", "Cooled in UppASD, the model ends in a spiral or canted state, 7.3 meV per spin below this order. That gain is 30.3% of the cooled state's energy. In that state the Cr3–Cr3 pairs at 3.53 Å that are opposed in this order have a mean cosine of +0.47, and the Cr4–Cr4 pairs at 6.11 Å that are parallel in this order have a mean cosine of +0.50.", "In a classical Monte Carlo (UppASD) the cooled state orders at 49 K, against 215 K in mean field. Since that state isn't the collinear order that was calculated, neither of its temperatures is given as a value. In one direction its order has next to no stiffness, since its layers or chains are hardly coupled or since couplings cancel, and a lone layer or chain of such spins never quite orders. So the Monte Carlo's figure is only an estimate: the temperature at which the order spreads across the finite sample that was simulated, or across one of its layers. Whether and where the real crystal orders would depend on its anisotropy and on quantum fluctuations, which are left out. In a ferrimagnet the Curie–Weiss temperature describes only the susceptibility far above the transition, and says little about the transition itself.", "With the same couplings, quantum spins that all had one S would have mean-field and Curie–Weiss temperatures (S + 1)/S times as large as these classical ones. But the model's moments differ in size, and if the real spins do too, no such factor holds.", "The remaining notes are on the crystal's structure and ground state.", "In its magnetic order, a distortion strains the crystal by up to 0.3% and shifts atoms by up to 0.02 Å, which is averaged out in the structure that is given."]}, "run_times": {"this_property": ["r²SCAN single point, 21 runs (spin-polarised): from 23 s (28 atoms, 32 k-points) to 66 s (56 atoms, 16 k-points) on 16 vCPUs (AMD EPYC), summing to 13 min.", "UppASD, classical Heisenberg Monte Carlo temperature scan with the model's ground state (9 spins and 60 couplings per cell, supercells of some thousands of spins): 60 s on 16 vCPUs (Intel Xeon).", "Together these used 3.8 vCPU-hours."]}}